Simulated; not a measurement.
{"formula": "Al2HfO5", "space_group": "Cmcm", "property": "surface energy and band edges", "of": {"face": "(1 0 0)", "termination": "Al2HfO5, with Al2HfO5 at 1.82 Å beneath it as cut"}, "method": {"name": "r²SCAN on a slab, with HSE06 for the band edges that are marked so", "program": "dft", "known_error": "In our tests on ten faces, ionisation energies were on average 0.4 eV off in HSE06 and 0.8 in r²SCAN, and up to 1.1 and 1.7 too low (MgO), and seven faces' affinities 0.3 and 0.4 eV off on average, and up to 0.9 and 1.2; the surface energy is untested."}, "notes": ["The band edges are the crystal's own, and leave out the face's states in the gap.", "The cut breaks 8.2 Al–O (1.89 Å) and 4.1 Hf–O (2.01 Å) bonds per nm², for the two new faces together.", "The slab is bare and stoichiometric. A learned potential (PET-OMat) chose its cut and starting positions, from which r²SCAN relaxed it, with its middle held. A reconstruction may have been missed.", "The values leave out spin–orbit coupling.", "The remaining notes are on the crystal's structure and ground state.", "The gap in r²SCAN is typically 20 to 30% too narrow, by our tests."], "values": {"surface_energy_J_per_m2": 1.41, "ionisation_energy_eV": 6.42, "electron_affinity_eV": 0.6, "ionisation_energy_hse06_eV": 7.12, "electron_affinity_hse06_eV": 0.3, "gap_at_face_eV": 4.0, "filled_surface_states_above_valence_top_eV": 0.33, "empty_surface_states_below_conduction_bottom_eV": 1.49, "tensile_surface_stress_averaged_over_directions_N_per_m": 3.1, "outer_atoms_move_out_from_slab_middle_A": {"Al": -0.15, "Hf": 0.05, "O": {"least": 0.0, "greatest": 0.14}}}, "structure": {"cell": {"a": 3.634, "b": 9.515, "c": 10.216}, "sites": [["Al", "8f", 0, 0.1368, 0.0474], ["Hf", "4c", 0, 0.8119, 0.25], ["O", "4c", 0, 0.2224, 0.25], ["O", "8f", 0, 0.0403, 0.6127], ["O", "8f", 0, 0.3102, 0.5618]], "relaxed_in": "r²SCAN", "starting_structure": "a calculated one from the Materials Project", "slab": {"atoms": 144, "thickness_A": 16.4, "surface_cell": {"a": 9.52, "b": 10.22, "gamma": 90.0}}}, "ground_state": {"method": "r²SCAN", "program": "dft", "energy_above_hull_meV_per_atom": 96, "magnetic_order": "none"}, "run_times": {"this_property": ["The learned potential PET-OMat, first guess at the structure, which DFT may not use (16 atoms): 10 s on 4 vCPUs (AMD EPYC).", "The learned potential PET-OMat, screening and relaxations of candidate slabs, 4 runs: from 81 s (at most 128 atoms, 1 face) to 12 min (at most 128 atoms, 14 faces) on 16 vCPUs (AMD EPYC), summing to 20 min.", "r²SCAN relaxation in a fixed cell, 2 runs (48 atoms, 10 k-points, cell with vacuum): 54 s (5 steps) and 58 s (8 steps) on 4 vCPUs (Intel Xeon 6975P-C).", "r²SCAN single point, 4 runs: from 11 s (16 atoms, 84 k-points) to 53 s (48 atoms, 12 k-points, cell with vacuum) on 4 vCPUs (Intel Xeon), summing to 2.1 min.", "r²SCAN relaxation in a fixed cell, 3 runs (cell with vacuum): from 35 s (80 atoms, 10 k-points, 7 steps) to 53 s (144 atoms, 4 k-points, 7 steps) on 16 vCPUs (AMD EPYC), summing to 2.1 min.", "r²SCAN single point, 4 runs (cell with vacuum): from 19 s (80 atoms, 12 k-points) to 31 s (144 atoms, 6 k-points) on 16 vCPUs (AMD EPYC), summing to 98 s.", "r²SCAN single point, 2 runs: 14 s (16 atoms, 84 k-points) and 25 s (48 atoms, 8 k-points, cell with vacuum) on 4 vCPUs (AMD EPYC).", "r²SCAN single point with band energies, 2 runs (cell with vacuum): 54 s (80 atoms, 12 k-points, bands at 21 k-points) and 79 s (144 atoms, 6 k-points, bands at 12 k-points) on 16 vCPUs (AMD EPYC).", "r²SCAN single point with band energies, 2 runs (16 atoms, bands at 1 k-point): 6 s (30 k-points) and 9 s (54 k-points) on 4 vCPUs (AMD EPYC).", "HSE06 single point with band energies (16 atoms, 30 k-points, bands at 5 k-points): 11 s on 16 vCPUs (AMD EPYC).", "HSE06 single point, 2 runs (cell with vacuum): 76 s (48 atoms, 8 k-points) and 3.0 min (96 atoms, 4 k-points) on 16 vCPUs (AMD EPYC).", "Together these used 8.4 vCPU-hours.", "These runs were for 3 cuts of its faces together."]}}